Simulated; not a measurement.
{"formula": "Rb3KTl2Cl6", "space_group": "C2/m", "property": "refractive index and optical absorption", "method": {"name": "r²SCAN+rVV10 by independent particles, moved to HSE06's gap, without excitons, local fields, phonons or spin–orbit coupling", "program": "dft", "known_error": "In our tests on 54 crystals with direct gaps over 1.2 eV, it missed the refractive index measured below the gap by 3% on average, while Abbe numbers were about a quarter too high, and absorption near the edge was often only half the measured."}, "notes": ["If p, d or f levels of Tl form a band edge, spin–orbit coupling mixes them, which can brighten a weak or forbidden transition, though not one that parity forbids, and can shrink the spread between polarisations.", "The onsets share the error of HSE06's gap. In our tests on ten halides of Tl or Pb, HSE06 without spin–orbit coupling missed the measured gap by 0.3 eV on average, either way.", "In our tests on five halides of Tl or Pb, HSE06's gap with the coupling was 0.4 to 1.0 eV narrower than the measured one.", "Coordinates of k are in the reciprocal axes of the conventional cell.", "The remaining notes are on the crystal's structure and ground state.", "Without spin–orbit coupling, the gap in r²SCAN+rVV10 of a halide of Tl or Pb is typically about 10% too narrow.", "With spin–orbit coupling a gap in r²SCAN+rVV10 is usually too narrow, so it needn't be nearer the real one than the gap without."], "caution": "Some of these results are doubtful; see the notes after them.", "values": {"refractive_index_at_long_wavelengths": 1.72, "electronic_permittivity": 2.95, "refractive_index_at_589_nm": 1.75, "birefringence_at_long_wavelengths": 0.005, "birefringence_at_589_nm": 0.006, "abbe_number": 29, "onset_of_direct_absorption_at_1_per_μm_eV": 5.02, "onset_above_band_gap_eV": 0.11, "onset_of_direct_absorption_at_10_per_μm_eV": 5.45, "direct_absorption_at_589_nm_per_μm": 0, "efficiency_of_an_ideal_solar_cell_0.5_μm_thick_by_direct_absorption_percent": 0.0}, "structure": {"cell": {"a": 7.899, "b": 13.669, "c": 7.849, "beta": 109.58}, "sites": [["Rb", "2a", 0, 0, 0], ["Rb", "4g", 0, 0.3305, 0], ["K", "2d", 0, 0.5, 0.5], ["Tl", "4h", 0, 0.1657, 0.5], ["Cl", "4i", 0.2542, 0, 0.7443], ["Cl", "8j", 0.244, 0.3362, 0.7413]], "relaxed_in": "r²SCAN+rVV10", "starting_structure": "a calculated one from the Alexandria database"}, "ground_state": {"method": "r²SCAN+rVV10", "program": "dft", "energy_above_hull_meV_per_atom": 17, "magnetic_order": "none"}, "notes_on_the_results": {"notes": ["Every transition is moved up by 0.63 eV, which makes the least direct gap 4.92 eV, as in HSE06. That is also its band gap, to within 0.02 eV.", "The transition across r²SCAN+rVV10's least direct gap, at the zone-boundary point k = (0, 0, 0.5), is forbidden or nearly so: its Kane energy 2|p|²/m is under 0.01 eV. The first transition at that point whose mean Kane energy is 1 eV or more lies 0.05 eV higher.", "Some polarisation reaches 1 per μm at 4.98 eV, and at 5.40 eV all of them do, a spread of 0.42 eV. The first polarisation lies perpendicular to the ab plane and the last along a, 89° apart.", "Up to 12 eV, the mean ε₂, smoothed by 0.1 eV, has peaks of 2.4 at 5.9 eV, 5.1 at 6.7 eV, 3.3 at 7.6 eV and 2.9 at 10.2 eV.", "Spin–orbit coupling, which is left out, narrows the least direct gap by 0.21 eV, and may move the onsets by as much."]}, "run_times": {"this_property": ["HSE06 single point with band energies (12 atoms, 18 k-points, bands at 7 k-points): 19 s on 16 vCPUs (AMD EPYC).", "r²SCAN+rVV10 single point with independent-particle optics (12 atoms, 36 k-points, 121 bands, k·p interpolation between the k-points): 67 s on 4 vCPUs (AMD EPYC).", "r²SCAN+rVV10 single point with independent-particle optics (12 atoms, 36 k-points, 1 k-point for the optics, 33 empty bands): 36 s on 4 vCPUs (AMD EPYC).", "Together these used 12 vCPU-minutes."]}}